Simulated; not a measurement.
{"formula": "WRh6Sb", "space_group": "P4/mmm", "property": "optical response and colour of a metal", "method": {"name": "r²SCAN", "program": "dft", "known_error": "In our tests on 21 metals, its reflectance near 633 nm missed the measured one by 4 percentage points in the median, but by 19 to 28 in copper, TiN and AuAl₂, and in an earlier test by 38 in VN."}, "notes": ["The spectrum is that of independent particles, without local fields or spin–orbit coupling. The free electrons' damping isn't calculated, but taken as 0.1 eV. The transitions between bands are smeared by 0.1 eV, and their lifetimes, which would smooth peaks and dips, are left out.", "A reflectance is a flat surface's at normal incidence, and the colour is that of its mirror reflection in daylight. They and ε are means over polarisations. The film is free-standing and has that mean ε, and the sunlight is AM1.5G. The sphere is far smaller than the wavelength, and a value for a range is a mean over photon energy.", "The lowest plasmon is taken as the first energy at which ε₁ rises through zero with an ε₂ under 2, or under 5 if that zero is sharp."], "values": {"unscreened_plasma_energy_of_free_electrons_eV": 3.64, "least_unscreened_plasma_energy_over_polarisations_eV": 3.09, "polarisation_of_plasmon_and_onset": "across c", "lowest_plasmon_eV": null, "interband_onset_eV": null, "reflectance_percent": {"450 nm": 67, "550 nm": 69, "633 nm": 69, "650 nm": 68}, "permittivity_at_633_nm": {"ε1": -0.62, "ε2": 54}, "interband_ε2": {"0.5 eV": 27, "0.75 eV": 27, "1 eV": 50, "1.25 eV": 53, "1.5 eV": 67, "2 eV": 53, "3 eV": 25, "5 eV": 8.0}, "plasmonic_quality_−ε1/ε2_at_633_nm": 0.01, "colour_CIELAB": {"L*": 86, "a*": 0, "b*": 2, "C*": 2}, "sunlight_absorbed_by_an_opaque_piece_percent": 34, "daylight_through_a_10_nm_film_percent": 8, "width_of_hyperbolic_range_eV": 0.0, "absorption_of_a_small_sphere_in_water_um2_per_um3": {"400 to 700 nm": 7.1, "700 to 1350 nm": 1.8}, "mean_interband_ε2_from_800_to_2500_nm": 45}, "structure": {"cell": {"a": 3.869, "c": 7.808}, "sites": [["W", "1a", 0, 0, 0], ["Rh", "1c", 0.5, 0.5, 0], ["Rh", "1d", 0.5, 0.5, 0.5], ["Rh", "4i", 0, 0.5, 0.2359], ["Sb", "1b", 0, 0, 0.5]], "relaxed_in": "r²SCAN", "starting_structure": "a guess, made by putting other elements into another crystal's structure, and relaxing or resizing it with learned potentials"}, "ground_state": {"method": "r²SCAN", "program": "dft", "energy_above_hull_meV_per_atom": 0, "magnetic_order": "none"}, "notes_on_the_results": {"notes": ["The free electrons' plasma energy is 3.64 eV (3.9 across c and 3.1 along c). The plasmon is given for light polarised across c, where the crystal conducts best. That polarisation's ε₁ first rises through zero at 0.51 eV, but with an ε₂ of 30 that is too damped to count as a plasmon. That polarisation has no plasmon up to 24 eV.", "Up to 8 eV, the mean ε₂ of the transitions between bands has a local peak of 66 at 1.5 eV. For light polarised across c, the ε₂ of the transitions between bands is already over 1 at 0.3 eV, the lowest energy that is looked at, so no onset is given.", "At 633 nm, by axis, ε is −5.1 + 55i across c and 8.4 + 54i along c. Depending on the polarisation, it reflects 70% across c and 66% along c, a contrast of 3 points by the unrounded values.", "The absorption of a small sphere of it in water has no strong, clear peak between 0.5 and 5 eV, but rises to 60 μm² per μm³ by 5 eV. The sphere's plasmon needs ε₁ near −3.5 and a small ε₂.", "From 1.79 eV to 2.05 eV, ε₁ is negative for one polarisation and positive for another, and that is the widest of several such stretches. But to count as hyperbolic it has to be larger in size than ε₂ in both, and no such range is 0.05 eV wide. Within that stretch it comes nearest at 1.98 eV, where ε is −5.5 + 54i across c and 6.4 + 54i along c."]}, "run_times": {"this_property": ["r²SCAN single point with independent-particle optics (8 atoms, 512 k-points, 72 empty bands, k·p interpolation between the k-points): 10 min on 4 vCPUs (AMD EPYC)."]}}